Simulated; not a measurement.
{"formula": "Mn3Ni12Cu", "space_group": "P4/mmm", "property": "magnetic ground state among collinear orders", "method": {"name": "r²SCAN", "program": "dft", "known_error": "On metals of V to Ni other than oxides and halides in our tests, it told rightly whether a magnet has a net moment or is an antiferromagnet in 82 of 96, made strong magnets' net moments 14% too large on average, and gave moments to 13 of 22 that have no magnetic order. Its competing phases and elements may have used any of our builds. Put on one zero, their energies agreed within 0.13 meV per atom in nine of ten, but about one magnetic run in fifty ended in another state."}, "notes": ["The moments are spins alone, and a site's is that within a sphere whose radius is about 0.4 of its atom's shortest bond.", "A label such as Mn1 counts that element's sites, in the structure's order.", "Moments that are too large can reverse the polarisation's sign, as they do in iron.", "In our tests r²SCAN made most magnetic metals' net moments too large, a few by over half. A weak moment can be several times too large, and even a large one may not be real."], "caution": "Some of these results are doubtful; see the notes after them.", "structure": {"cell": {"a": 3.533, "c": 14.152}, "sites": [["Mn", "1a", 0, 0, 0], ["Mn", "2g", 0, 0, 0.2515], ["Ni", "1c", 0.5, 0.5, 0], ["Ni", "1d", 0.5, 0.5, 0.5], ["Ni", "2h", 0.5, 0.5, 0.2521], ["Ni", "4i", 0, 0.5, 0.1259], ["Ni", "4i", 0, 0.5, 0.3775], ["Cu", "1b", 0, 0, 0.5]], "relaxed_in": "r²SCAN", "starting_structure": "a calculated one from the Alexandria database"}, "values": {"magnetic_order": "ferromagnetic", "kind_of_order_is_decided_in_this_method": true, "net_moment_μB_per_formula_unit": 18.58, "magnetisation_T": 1.23, "site_moments_μB": {"Mn1": 3.53, "Mn2": 3.53, "Ni1": 0.77, "Ni2": 0.66, "Ni3": 0.76, "Ni4": 0.75, "Ni5": 0.68, "Cu": 0.06}, "spin_polarisation_at_fermi_level_percent": -60, "list_of_orders": [{"order": "parallel spins", "energy_meV_per_magnetic_atom": 0}, {"order": "spins opposed in none of the Mn1–Mn1 pairs at 3.53 Å, none of the Mn1–Mn2 pairs at 3.56 Å and all of the Mn2–Mn2 pairs at 7.03 Å", "energy_meV_per_magnetic_atom": 6.3}, {"order": "spins opposed in 1/4 of the Mn1–Mn1 pairs at 3.53 Å, none of the Mn1–Mn2 pairs at 3.56 Å and none of the Mn2–Mn2 pairs at 7.03 Å", "energy_meV_per_magnetic_atom": 38}, {"order": "spins opposed in all of the Mn1–Mn1 pairs at 3.53 Å, none of the Mn1–Mn2 pairs at 3.56 Å and none of the Mn2–Mn2 pairs at 7.03 Å", "energy_meV_per_magnetic_atom": 79}]}, "ground_state": {"method": "r²SCAN", "program": "dft", "energy_above_hull_meV_per_atom": 17}, "notes_on_the_results": {"notes": ["By their coarse meshes of k-points, the list's energies can be several meV off.", "The polarisation is averaged over about 0.1 eV, and is negative since it favours the minority spin.", "This is the lowest state found from 15 collinear starts. The list's distances and energies, per Mn or Ni atom, are from rougher runs with fewer k-points, on the structure relaxed from parallel spins. With the full k-points, and relaxed only where that promised a gain, the best other state lies 6.8 meV per Mn or Ni atom higher. The list leaves out further states, from +49 up."]}}